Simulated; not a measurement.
{"formula": "C16H14CdN6S4", "space_group": "P-1", "property": "Seebeck coefficient against doping and temperature", "of": {"carriers": "holes"}, "method": {"name": "Boltzmann equation at a constant relaxation time, on HSE06's bands with spin–orbit coupling, as our own script fitted them to its levels and r²SCAN's", "program": "The DFT code and BoltzTraP2 26.3.1", "known_error": "In our only tests with gaps over 1 eV in r²SCAN, on three oxides and TiCoSb, whose gaps reach 2.2 eV, it fell short of all 14 measured coefficients, typically by a third. Our checks add no k-points between the lines that a note describes, so a value can occasionally be off by several times what they show, above all where many bands cross near an edge, as in a supercell."}, "notes": ["Each mass is that of one parabolic band with as many holes and the same conductivity or Seebeck coefficient.", "The values without an axis are for grains of all orientations side by side. In so low a symmetry the axes are the conductivity's principal ones, which are found anew at each doping and temperature.", "While one sign of carrier conducts, the coefficient depends on how the relaxation time changes with energy, and not on its length. The second set of values has scattering in proportion to the density of states, which in doped crystals missed measurements by more, nearly always falling short, and sometimes had the wrong sign.", "Doping only moves the Fermi level in the static crystal's bands, which is crude at 10²¹ per cm³. Phonon drag and polarons are left out, and whether the crystal can be so doped or so heated isn't calculated.", "The remaining notes are on the crystal's structure and ground state.", "The gap in r²SCAN+rVV10 is typically 20 to 30% too narrow, by our tests."], "caution": "Some of these results are doubtful; see the notes after them.", "values": {"net_doping_per_cm3": [1e+18, 1e+19, 1e+20, 1e+21], "seebeck_coefficient_microvolt_per_K": {"300 K": [717, 519, 322, 136], "600 K": [781, 583, 385, 188], "900 K": [809, 610, 412, 212]}, "seebeck_coefficient_with_scattering_by_density_of_states_microvolt_per_K": {"300 K": [678, 480, 284, 107], "600 K": [758, 560, 362, 169], "900 K": [800, 601, 403, 207]}, "seebeck_coefficient_by_axis_microvolt_per_K": {"best conducting": {"300 K": [735, 536, 339, 150], "600 K": [787, 589, 390, 190], "900 K": [807, 609, 410, 208]}, "second": {"300 K": [689, 490, 292, 96], "600 K": [752, 554, 356, 161], "900 K": [789, 591, 393, 196]}, "third": {"300 K": [684, 486, 289, 115], "600 K": [799, 600, 404, 220], "900 K": [852, 654, 456, 262]}}, "conductivity_over_relaxation_time_1e18_per_ohm_m_s": {"300 K": [0.0026, 0.026, 0.25, 2.1], "600 K": [0.0017, 0.017, 0.17, 1.5], "900 K": [0.0013, 0.013, 0.13, 1.2]}, "conductivity_over_relaxation_time_by_axis_1e18_per_ohm_m_s": {"best conducting": {"300 K": [0.0049, 0.049, 0.48, 4.4], "600 K": [0.0036, 0.036, 0.35, 3.3], "900 K": [0.0027, 0.027, 0.27, 2.5]}, "second": {"300 K": [0.0021, 0.021, 0.2, 1.4], "600 K": [0.0011, 0.011, 0.1, 0.86], "900 K": [0.00071, 0.0071, 0.07, 0.62]}, "third": {"300 K": [0.00084, 0.0083, 0.079, 0.51], "600 K": [0.0005, 0.005, 0.05, 0.44], "900 K": [0.00044, 0.0044, 0.044, 0.42]}}, "fermi_level_below_the_valence_band_top_eV": {"300 K": [-0.16, -0.1, -0.04, 0.03], "600 K": [-0.38, -0.26, -0.14, -0.01], "900 K": [-0.61, -0.43, -0.25, -0.06]}, "conductivity_mass_in_electron_masses": {"300 K": [11, 11, 11, 13], "600 K": [16, 16, 17, 18], "900 K": [22, 22, 22, 24]}, "seebeck_mass_in_electron_masses": {"300 K": [5.7, 5.6, 5.6, 5.3], "600 K": [4.6, 4.6, 4.6, 4.3], "900 K": [3.8, 3.8, 3.8, 3.6]}, "highest_power_factor_over_relaxation_time_1e10_W_per_m_K2_s": {"300 K": 4.1, "600 K": 5.4, "900 K": 5.3}, "doping_at_that_power_factor_per_cm3": {"300 K": 6e+20, "600 K": 1e+21, "900 K": 1e+21}, "seebeck_coefficient_at_that_power_factor_microvolt_per_K": {"300 K": 179, "600 K": 191, "900 K": 212}, "gap_of_these_bands_eV": 3.37}, "structure": {"cell": {"a": 5.803, "b": 9.196, "c": 10.673, "alpha": 105.42, "beta": 104.74, "gamma": 103.31}, "sites": [["Cd", "1a", 0, 0, 0], ["C", "2i", 0.0127, 0.4043, 0.7828], ["C", "2i", 0.046, 0.8998, 0.6955], ["C", "2i", 0.1072, 0.5047, 0.2755], ["C", "2i", 0.3649, 0.8097, 0.306], ["C", "2i", 0.3641, 0.5681, 0.3522], ["C", "2i", 0.4226, 0.7979, 0.9815], ["C", "2i", 0.4929, 0.7229, 0.3652], ["C", "2i", 0.504, 0.5239, 0.5761], ["N", "2i", 0.0418, 0.0352, 0.2264], ["N", "2i", 0.1182, 0.7444, 0.2348], ["N", "2i", 0.2712, 0.8532, 0.0089], ["H", "2i", 0.0307, 0.817, 0.197], ["H", "2i", 0, 0.3854, 0.2626], ["H", "2i", 0.2109, 0.4453, 0.843], ["H", "2i", 0.3112, 0.4982, 0.5773], ["H", "2i", 0.3075, 0.2237, 0.5765], ["H", "2i", 0.4505, 0.931, 0.3136], ["H", "2i", 0.4004, 0.3485, 0.3713], ["S", "2i", 0.1607, 0.8091, 0.5877], ["S", "2i", 0.3707, 0.2839, 0.0568]], "relaxed_in": "r²SCAN+rVV10", "starting_structure": "a measured one from the Crystallography Open Database"}, "ground_state": {"method": "r²SCAN+rVV10", "program": "dft", "energy_above_hull_meV_per_atom": 215, "magnetic_order": "none"}, "notes_on_the_results": {"notes": ["The holes are so heavy that they may hop rather than move in bands, which the calculation assumes.", "The bands are r²SCAN's, corrected by a fit to HSE06's own levels at 37 k-points. Near the edges the fit misses a point that is left out of it by about 1 meV, on average.", "The bands have a gap of 3.37 eV.", "Within 0.3 eV of their top, the valence bands have maxima at the zone-boundary point k = (0.5, 0, −0.5) (one valley), at the zone-boundary point k = (0.5, 0, −0.5) (one valley, 0.08 eV lower), at the zone-boundary point k = (0.5, 0, −0.5) (one valley, 0.11 eV lower) and at the zone-boundary point k = (0.5, −0.5, 0) (one valley, 0.24 eV lower). Here k is in the reciprocal axes of the conventional cell. Valleys with a barrier of under 15 meV between them count as one. Where two bands cross, the interpolation can make the crossing look like a valley.", "The sums count the calculated bands' states within 1.2 eV of the band edges, with BoltzTraP2's limit on the Fermi function's argument (fd._FD_XMAX) set to 60. For the second set, our script finds the mean squared velocity at each energy in bins of 0.005 meV, on up to eight randomly shifted k-meshes.", "BoltzTraP2 interpolated the bands from 170 k-points that symmetry leaves distinct, and misses further points near the edges by about 2 meV. The crystal's lattice planes lie up to 9.7 Å apart, so each k-point near a band edge was put on a line of 12 across the zone, at right angles to those planes. As a check, the sums were repeated with lines of half as many, and with a Fourier series that is smoother from one line to the next, each time with other random shifts. That changes the given tables of Seebeck coefficients and conductivities by 2% or less, with a coefficient's size taken as at least 86 μV/K and at most 500.", "The highest power factor is sought among the dopings of 10¹⁷ to 10²¹ per cm³ that give the coefficient the carriers' own sign, and leave the Fermi level within 0.5 eV of the gap. At 900 K it is still rising at one of those limits."]}, "run_times": {"this_property": ["r²SCAN single point, 2 runs (41 atoms): 8 s (24 k-points) and 17 s (84 k-points) on 16 vCPUs (AMD EPYC).", "r²SCAN single point with band energies, 3 runs (41 atoms, 24 k-points): from 11 s (bands at 30 k-points) to 19 s (bands at 67 k-points) on 16 vCPUs (AMD EPYC), summing to 48 s.", "r²SCAN+SOC single point with band energies, 3 runs (41 atoms, 24 k-points): from 21 s (bands at 7 k-points) to 71 s (bands at 40 k-points) on 16 vCPUs (Intel Xeon), summing to 2.3 min.", "Gaussian-process model of a hybrid's correction to the bands, 3 runs: 1 to 2 s each on 4 vCPUs (AMD EPYC), summing to 4 s.", "HSE06+SOC single point with band energies, 3 runs (41 atoms, 12 k-points, light settings): from 2.5 min to 3.1 min (both of those: bands at 9 k-points) on 32 vCPUs (Intel Xeon), summing to 8.5 min.", "r²SCAN+SOC single point with band energies, 2 runs (41 atoms, 24 k-points): 2.1 min (bands at 66 k-points) and 2.6 min (bands at 67 k-points) on 16 vCPUs (Intel Xeon).", "BoltzTraP2, band interpolation and Boltzmann transport, 3 runs (41 atoms, 12 bands): from 16 s to 27 s (both of those: 170 irreducible k-points) on 4 vCPUs (AMD EPYC), summing to 69 s.", "BoltzTraP2, band interpolation and search for valleys (41 atoms, 12 bands, 43 irreducible k-points): 3 s on 4 vCPUs (AMD EPYC).", "Together these used 6.8 vCPU-hours."]}}